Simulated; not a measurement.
{"formula": "Na2BeCl4", "space_group": "Pnma", "property": "band gap", "method": {"name": "HSE06, without phonons or spin–orbit coupling, but for the values that name the coupling", "program": "dft"}, "values": {"band_gap_eV": 7.0, "gap_type": "direct", "valence_top_at": "Γ", "conduction_bottom_at": "Γ", "least_direct_gap_eV": 7.0, "band_gap_with_spin_orbit_eV": 6.99}, "structure": {"cell": {"a": 13.324, "b": 8.038, "c": 6.088}, "sites": [["Na", "4a", 0, 0, 0], ["Na", "4c", 0.2274, 0.25, 0.4817], ["Be", "4c", 0.4074, 0.25, 0.9037], ["Cl", "4c", 0.0511, 0.25, 0.7181], ["Cl", "4c", 0.4078, 0.25, 0.2351], ["Cl", "8d", 0.164, 0.5462, 0.2771]], "relaxed_in": "r²SCAN", "starting_structure": "a calculated one from the Materials Project"}, "ground_state": {"method": "r²SCAN", "program": "dft", "energy_above_hull_meV_per_atom": 0, "band_gap_eV": 6.35, "magnetic_order": "none"}, "notes_on_the_results": {"notes": ["The gap with spin–orbit coupling is HSE06's, less the 0.01 eV that the coupling takes from the gap in r²SCAN on this structure."], "on_the_method": {"known_error": "In our tests on 19 halides to which it gave over 6 eV, HSE06 was 2 eV narrower than the measured gap on average."}}, "run_times": {"this_property": ["HSE06 single point with band energies (28 atoms, 8 k-points, bands at 5 k-points): 22 s on 16 vCPUs (AMD EPYC).", "r²SCAN+SOC single point with band energies (28 atoms, 18 k-points, with a search for the band edges over many further k-points): 29 s on 16 vCPUs (Intel Xeon).", "Together these used 14 vCPU-minutes.", "Of these, the runs added for a study of the band edges with spin–orbit coupling (methods run: r²SCAN+SOC) used 7.7 vCPU-minutes.", "A calculation may also rest on runs that weren't added for it."]}}